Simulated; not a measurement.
{"material": "amorphous Y₀.₉Al₀.₁O₁.₅ on GaN", "family": "amorphous insulators on GaN and silicon carbide", "design": {"channel": "GaN", "host": "Y", "guest": "Al", "share": 0.1, "nitrogen": 0}, "what": "one cell of amorphous Y₀.₉Al₀.₁O₁.₅", "formula": "Al4Y36O60", "method": "Quenched from the melt with the learned potential PET-MAD, which also gave the vibrations, and relaxed with its cell in r²SCAN (our DFT code). The gap with vibrations is from one snapshot, so its difference from the gap at rest is noisy. A gap is at Γ. It passes over one filled level for every 20 anions, and up to as many empty ones that are spread over fewer than ten atoms. The optical permittivity is from r²SCAN in VASP.", "check_against_measurements": {"summary": "Barriers for holes were compared with 18 photoemission values from three groups, mostly of simple oxides on GaN. A change of insulator within one group's values was 0.63 eV off, against 1.03 eV for predicting no change, but among the metal oxides alone it was hardly better than predicting no change. Barriers for electrons failed the same check (1.6 eV off, no better than no change), and oxynitrides, the interface's own dipole and the other properties are unchecked.", "properties": {"barrier for holes": {"bar": "missed, with an error in a change of 0.63 eV, where 0.5 was allowed and predicting no change gives 1.03", "least_change_taken_as_resolved": "0.65 eV"}}, "failed": {"barrier for electrons": "an error in a change of 1.63 eV, against a bar of 0.50 and 1.60 for predicting no change"}}, "known_limit": "Against 12 measured cases on GaN and SiC, ten of this method's conduction edges were within about 0.8 eV, as often high as low. MgO's was about 3 eV too low, and that of an oxide of Al and Ti 1.5 eV too high. So a change in the barrier for electrons between insulators was no better than predicting none.", "caveats": ["By our own rule, a cell is partly crystallised if its cations' strongest Bragg peak is over half a perfect crystal's. Glassy ones have 0.15 to 0.4 of it, and some lie between.", "The hybrid's gaps of these glasses can miss those of real films by about 2 eV either way. Silica's is 9.9 eV against a measured 8.9 (Afanas'ev and Stesmans, 2000), and MgO's barriers on GaN are 2.3 eV for holes and 0.1 for electrons, against a measured 1.2 and 2.8 (Supardan and colleagues, 2019)."], "quench_ps": 13.8, "partly_crystallised": false, "density_g_cm3": 4.813, "optical_permittivity_zz": 3.692, "gap_ev": {"r2scan": 4.178, "hse06": 5.183, "dielectric_dependent_pbe0": 6.108, "dielectric_dependent_pbe0_with_vibrations": 6.0}, "cations": {"Al": {"anions_around": 4.0, "median_bond_angstrom": 1.773}, "Y": {"anions_around": 6.028, "median_bond_angstrom": 2.287}}, "largest_force_left_ev_angstrom": 0.045, "structure_from_learned_potential": {"lattice_angstrom": [[11.417, 0.0, 0.0], [0.0, 11.417, 0.0], [0.0, 0.0, 11.417]], "sites_fractional": [["O", 0.2636, 0.073, 0.6558], ["Y", 0.952, 0.9281, 0.7551], ["Y", 0.1992, 0.6925, 0.6155], ["Y", 0.7173, 0.5173, 0.1342], ["O", 0.3682, 0.21, 0.1323], ["O", 0.3232, 0.4521, 0.2024], ["O", 0.3105, 0.9178, 0.1771], ["Y", 0.9747, 0.0474, 0.2554], ["Y", 0.3784, 0.8302, 0.8595], ["Y", 0.1747, 0.562, 0.3283], ["O", 0.9597, 0.3104, 0.5733], ["O", 0.0599, 0.8471, 0.6023], ["Y", 0.1689, 0.9434, 0.0469], ["Y", 0.4408, 0.0543, 0.1982], ["O", 0.1768, 0.3856, 0.6939], ["O", 0.6099, 0.3727, 0.2147], ["O", 0.1114, 0.1093, 0.1473], ["O", 0.8616, 0.5214, 0.2659], ["Y", 0.9267, 0.717, 0.234], ["O", 0.1109, 0.9951, 0.3914], ["Y", 0.7351, 0.2123, 0.1672], ["Al", 0.0152, 0.9554, 0.5023], ["O", 0.7878, 0.4898, 0.7707], ["O", 0.6188, 0.2243, 0.0064], ["O", 0.4504, 0.3541, 0.411], ["Y", 0.9903, 0.4523, 0.1173], ["O", 0.971, 0.0643, 0.6065], ["Y", 0.0481, 0.6686, 0.9549], ["O", 0.5369, 0.9728, 0.0515], ["Y", 0.4819, 0.5588, 0.8414], ["O", 0.5163, 0.9322, 0.7673], ["O", 0.2612, 0.5507, 0.4986], ["Y", 0.7707, 0.681, 0.828], ["O", 0.3537, 0.4703, 0.9584], ["O", 0.0721, 0.3955, 0.2952], ["O", 0.6121, 0.8392, 0.491], ["O", 0.4813, 0.4082, 0.7035], ["Y", 0.5887, 0.7925, 0.0969], ["O", 0.9068, 0.2637, 0.8111], ["O", 0.6486, 0.229, 0.7557], ["O", 0.8365, 0.3479, 0.0603], ["Y", 0.6694, 0.9255, 0.6568], ["Y", 0.9974, 0.181, 0.969], ["O", 0.8766, 0.6227, 0.0543], ["Y", 0.4768, 0.3511, 0.0695], ["O", 0.0493, 0.4892, 0.8981], ["Al", 0.2886, 0.1049, 0.8065], ["O", 0.614, 0.4773, 0.9635], ["O", 0.3771, 0.0417, 0.3948], ["Al", 0.3332, 0.1174, 0.5225], ["O", 0.0481, 0.6929, 0.3883], ["O", 0.0042, 0.868, 0.1414], ["Y", 0.5886, 0.0677, 0.8943], ["O", 0.107, 0.6107, 0.1401], ["O", 0.7586, 0.8405, 0.203], ["O", 0.4579, 0.1933, 0.5852], ["O", 0.6172, 0.095, 0.2825], ["O", 0.5751, 0.6249, 0.1931], ["O", 0.8939, 0.9008, 0.4171], ["Y", 0.2636, 0.8742, 0.3569], ["O", 0.8573, 0.0857, 0.0884], ["O", 0.2353, 0.2355, 0.4896], ["O", 0.8479, 0.5335, 0.5329], ["O", 0.3188, 0.8046, 0.5206], ["O", 0.7748, 0.0202, 0.7951], ["Y", 0.2084, 0.2742, 0.2159], ["Y", 0.3098, 0.6318, 0.0926], ["Y", 0.9718, 0.4524, 0.71], ["Y", 0.4834, 0.7254, 0.5736], ["O", 0.1621, 0.1915, 0.8372], ["Y", 0.7406, 0.343, 0.8905], ["Y", 0.8523, 0.9054, 0.0202], ["O", 0.0287, 0.6295, 0.6813], ["Y", 0.3359, 0.3908, 0.5584], ["O", 0.8686, 0.2039, 0.3114], ["Y", 0.5821, 0.2199, 0.4334], ["O", 0.0159, 0.9987, 0.9226], ["O", 0.6058, 0.6528, 0.72], ["Y", 0.7093, 0.9432, 0.3725], ["Y", 0.4722, 0.5216, 0.3189], ["O", 0.7001, 0.0693, 0.5301], ["Y", 0.2032, 0.377, 0.8859], ["O", 0.1169, 0.3213, 0.0532], ["O", 0.3527, 0.6816, 0.7354], ["O", 0.9278, 0.7868, 0.8801], ["O", 0.3226, 0.682, 0.2784], ["O", 0.2878, 0.9892, 0.9025], ["O", 0.8142, 0.7999, 0.6743], ["Y", 0.9212, 0.7079, 0.5411], ["O", 0.4202, 0.1868, 0.8304], ["O", 0.2149, 0.7612, 0.9685], ["O", 0.6995, 0.8024, 0.9521], ["Y", 0.8118, 0.1875, 0.6415], ["Y", 0.1113, 0.2086, 0.6364], ["Al", 0.5027, 0.2553, 0.7196], ["O", 0.4553, 0.7051, 0.9793], ["Y", 0.8937, 0.379, 0.4047], ["O", 0.7189, 0.3227, 0.514], ["O", 0.5419, 0.5731, 0.488], ["Y", 0.6726, 0.4923, 0.6009]]}, "structure_after_r2scan": {"lattice_angstrom": [[11.3, 0.14, 0.023], [0.14, 11.623, -0.19], [0.023, -0.19, 11.218]], "sites_fractional": [["O", 0.2669, 0.0721, 0.6456], ["Y", 0.95, 0.9291, 0.7609], ["Y", 0.2053, 0.6959, 0.6227], ["Y", 0.7166, 0.5172, 0.1322], ["O", 0.3717, 0.2138, 0.1396], ["O", 0.3232, 0.4568, 0.2062], ["O", 0.3184, 0.9063, 0.1702], ["Y", 0.9767, 0.0484, 0.2592], ["Y", 0.3912, 0.833, 0.8748], ["Y", 0.171, 0.5627, 0.3273], ["O", 0.9645, 0.3115, 0.5637], ["O", 0.0586, 0.8434, 0.605], ["Y", 0.1651, 0.9387, 0.046], ["Y", 0.4377, 0.0526, 0.1911], ["O", 0.1754, 0.3749, 0.6933], ["O", 0.6166, 0.3748, 0.22], ["O", 0.1181, 0.1072, 0.1548], ["O", 0.8631, 0.5282, 0.2601], ["Y", 0.9282, 0.7207, 0.2268], ["O", 0.1142, 0.9873, 0.3953], ["Y", 0.737, 0.2155, 0.1667], ["Al", 0.0145, 0.9487, 0.5032], ["O", 0.7881, 0.4818, 0.7733], ["O", 0.6165, 0.2218, 0.0071], ["O", 0.454, 0.3716, 0.4145], ["Y", 0.9921, 0.4556, 0.1054], ["O", 0.9667, 0.0611, 0.608], ["Y", 0.0501, 0.6641, 0.9353], ["O", 0.5287, 0.9637, 0.0382], ["Y", 0.48, 0.5557, 0.8451], ["O", 0.5175, 0.9196, 0.7536], ["O", 0.2518, 0.5477, 0.5029], ["Y", 0.7743, 0.6784, 0.8325], ["O", 0.3491, 0.4703, 0.9601], ["O", 0.0713, 0.4011, 0.2932], ["O", 0.616, 0.8518, 0.494], ["O", 0.481, 0.4047, 0.703], ["Y", 0.583, 0.7899, 0.1072], ["O", 0.9075, 0.2567, 0.8028], ["O", 0.6483, 0.218, 0.7496], ["O", 0.8411, 0.3415, 0.056], ["Y", 0.6781, 0.9427, 0.6551], ["Y", 0.9961, 0.1803, 0.9689], ["O", 0.8737, 0.614, 0.0372], ["Y", 0.4735, 0.3566, 0.0801], ["O", 0.0532, 0.479, 0.8999], ["Al", 0.2879, 0.0993, 0.8008], ["O", 0.608, 0.4667, 0.9673], ["O", 0.381, 0.0338, 0.3876], ["Al", 0.3357, 0.117, 0.5133], ["O", 0.039, 0.6915, 0.3871], ["O", 0.0006, 0.8745, 0.1438], ["Y", 0.5827, 0.0701, 0.8941], ["O", 0.102, 0.6151, 0.1356], ["O", 0.7545, 0.8425, 0.201], ["O", 0.4566, 0.1985, 0.574], ["O", 0.6147, 0.0993, 0.2739], ["O", 0.5762, 0.6263, 0.2001], ["O", 0.8918, 0.9031, 0.416], ["Y", 0.2719, 0.8713, 0.3567], ["O", 0.8609, 0.0863, 0.0944], ["O", 0.2352, 0.2316, 0.4752], ["O", 0.8547, 0.5336, 0.5411], ["O", 0.323, 0.7974, 0.5219], ["O", 0.767, 0.0053, 0.8293], ["Y", 0.2051, 0.2718, 0.2227], ["Y", 0.3038, 0.6321, 0.0918], ["Y", 0.9747, 0.4514, 0.7088], ["Y", 0.4939, 0.7458, 0.5933], ["O", 0.1589, 0.1848, 0.8319], ["Y", 0.7386, 0.3362, 0.8866], ["Y", 0.8401, 0.9107, 0.0199], ["O", 0.0303, 0.6324, 0.7027], ["Y", 0.3286, 0.3874, 0.5579], ["O", 0.8684, 0.2088, 0.3164], ["Y", 0.5833, 0.234, 0.4228], ["O", 0.0193, 0.9998, 0.9238], ["O", 0.6081, 0.6452, 0.7309], ["Y", 0.7076, 0.9504, 0.3699], ["Y", 0.4676, 0.5391, 0.3298], ["O", 0.7018, 0.0801, 0.5238], ["Y", 0.2079, 0.3647, 0.8867], ["O", 0.1185, 0.3141, 0.0533], ["O", 0.3583, 0.6887, 0.7423], ["O", 0.9269, 0.792, 0.8853], ["O", 0.318, 0.6822, 0.2821], ["O", 0.2899, 0.9899, 0.9008], ["O", 0.8106, 0.8036, 0.6759], ["Y", 0.922, 0.7061, 0.5473], ["O", 0.4154, 0.1867, 0.8236], ["O", 0.2124, 0.7603, 0.9632], ["O", 0.6943, 0.7885, 0.9609], ["Y", 0.8155, 0.2004, 0.6235], ["Y", 0.1093, 0.202, 0.6313], ["Al", 0.5017, 0.2538, 0.7147], ["O", 0.4545, 0.6979, 0.9883], ["Y", 0.8954, 0.3871, 0.3981], ["O", 0.7194, 0.3312, 0.5101], ["O", 0.5489, 0.5939, 0.4937], ["Y", 0.6706, 0.4981, 0.6024]]}, "run_times": ["r²SCAN and HSE06 on the channel's crystal in our DFT code (4 atoms): 11 s on 16 vCPUs (Intel Xeon).", "melt, quench and vibrations of the glass with PET-MAD, 6 runs (100 atoms): 1,407 to 1,757 s each on 4 vCPUs (AMD EPYC).", "r²SCAN relaxation of the glass in our DFT code, 6 runs (100 atoms): 154 to 314 s each on 16 vCPUs (AMD EPYC).", "levels of the glass in our DFT code, once with HSE06 and twice with dielectric-dependent PBE0, 6 runs (100 atoms): 286 to 358 s each on 16 vCPUs (AMD EPYC, Intel Xeon).", "melt and quench of the insulator on the channel with PET-MAD, 10 runs (282 atoms): 1,292 to 1,798 s each on 16 vCPUs (AMD EPYC, Intel Xeon).", "r²SCAN relaxation of the stack in our DFT code, 10 runs (372 atoms): 326 to 646 s each on 16 vCPUs (AMD EPYC, Intel Xeon)."]}